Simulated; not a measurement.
{"formula": "Y4Ti3GeO14", "space_group": "R-3m", "property": "point defect", "of": {"defect": "Al on Ge's site"}, "method": {"name": "r²SCAN supercell at one k-point, searched from several starting structures in PBEsol, relaxed in VASP, given its energies by single points in our DFT code, corrected for its size, and set against HSE06's band edges", "program": "VASP 6.6.1 for the supercells' structures, with our DFT code for their energies, our DFT code for the band edges and the permittivity, and pydefect 0.10.1 for the correction", "known_error": "Twenty-four acceptors' levels were 0.26 eV from measured ones on average, and mostly too deep; formation energies were 0.5 eV off for Schottky and Frenkel pairs, nearly all in halides, and a like calculation of neutral oxygen vacancies was 0.8 eV off. All those tests but the oxygen vacancies' had VASP's energies for the supercells, and not our DFT code's. The cells weren't relaxed again in our DFT code, which would usually change the energies only slightly."}, "notes": ["Charges from +3 to −1 were calculated, in a supercell of 88 atoms whose images lie 10.1 Å apart. There, at one mean-value k-point, away from Γ, VASP relaxed 14 defect structures with PBEsol, and then, with r²SCAN, the best at each charge that the defect held. A relaxation stops, often at its first step in the second functional, once it is predicted to gain under 4 meV more in the first or 8 meV in the second, and that gain is counted. One that runs out of steps may have up to 50 meV left. The size correction (after Kumagai and Oba) uses a static permittivity of 42 to 103 by axis.", "Only the nearest neighbours are listed, so longer bonds may be left out. In such a compound of Ti, HSE06's gap may be too wide as well as too narrow, and the levels' depths err with it. The edges' error also passes into the formation energies of charged states, and of those with a shallow or localised carrier.", "The remaining notes are on the crystal's structure and ground state.", "In a wide-gap oxide of Ti, V, Nb, Ta, Mo or W, the gap in r²SCAN is typically 0 to 15% below the measured edge of absorption, by our tests."], "structure": {"cell": {"a": 7.116, "c": 17.373}, "sites": [["Y", "3a", 0, 0, 0], ["Y", "9d", 0.5, 0, 0.5], ["Ti", "9e", 0.5, 0, 0], ["Ge", "3b", 0, 0, 0.5], ["O", "6c", 0, 0, 0.1255], ["O", "18h", 0.132, 0.868, 0.4435], ["O", "18h", 0.1362, 0.8638, 0.6949]], "relaxed_in": "r²SCAN", "starting_structure": "a guess, made by putting other elements into another crystal's structure, and relaxing or resizing it with learned potentials"}, "values": {"host_band_gap_eV": 4.49, "stable_charges": null, "transition_levels": [{"charges": "+2/-1", "above_valence_band_eV": null, "below_conduction_band_eV": null}], "formation_energy_with_fermi_level_at_valence_band_top_eV": {"+2": null, "+1": null, "-1": 2.55}, "formation_energy_with_fermi_level_in_mid_gap_eV": 0.3, "growth_for_these_energies": {"favours_the_defect": "most", "chemical_potentials_from_elements_at_0_K_eV": {"Al": -6.78, "Ge": -3.66}, "in_equilibrium_with": ["the phases into which the crystal would decompose, in its place", "O₂ gas at 1000 K and 1 bar", "solid Y₂Ge₂O₇ from the Materials Project", "solid Y₂Ti₂O₇ (structure by analogy)", "solid Y₂TiO₅ from the Materials Project", "solid YAlGeO₅ from the Materials Project"]}, "unpaired_electrons": {"+2": null, "-1": 0}}, "ground_state": {"method": "r²SCAN", "program": "our DFT code", "energy_above_hull_meV_per_atom": 6, "magnetic_order": "none"}, "notes_on_the_results": {"notes": ["Aligned by the mean electrostatic potential, HSE06's valence-band top lies 0.73 eV below r²SCAN's, and its conduction-band bottom 0.54 eV above r²SCAN's, whose gap is 3.22 eV with the supercell's settings. Unless it is said below, a deep level stays put while those edges move, so its depth changes by that edge's shift.", "The formation energies and levels are from single points in our DFT code with r²SCAN, at the same k-point, on the structures that VASP relaxed: the perfect cell's and the defect's at charges of +3, +2, +1 and −1, and also as the trapped hole distorts it. The elements' energies are our DFT code's too, as the chemical potentials are. The structures, the spins, the orbitals that decide which states count and the relaxation that follows a capture are VASP's. So are r²SCAN's own gap and band edges above.", "At a charge of −1, it has 6 O at 1.91 Å, where Ge had 6 O at 1.90 Å. At a charge of +2, with one unpaired electron and 73% of the atoms' spin on two O, it has 6 O at 1.77 to 2.00 Å, where Ge had 6 O at 1.90 Å, and lies 0.3 Å off the site, and two O have formed a bond of 1.38 Å.", "These energies put the crystal 6 meV per atom above its competing phases of other formulas, which is within the functional's error, so it is taken as level with them, which narrows the chemical potentials' range or fixes them.", "The following capture's numbers are only for information, and aren't settled, since one of its two states is never stable. At a charge of 0 the defect can capture an electron from the conduction-band bottom, which frees 3.83 eV. The atoms then move, by 2.9 amu^½ Å in mass-weighted distance, and give 1.23 eV to phonons, so the emission peaks at 2.60 eV. Of that relaxation, 0.35 eV is the correction for the cell's size, mostly for the ions' polarisation beyond it. The motion and its forces are only those within the cell. By the forces that set off that motion, the phonons' mean energy is 60 meV, and so the Huang–Rhys factor is 21. That makes the band 0.64 eV wide at half its height in the cold, and 0.71 eV at 300 K. The two states' parabolas cross 1.4 eV up, which is the classical barrier to capture without light. Any error in HSE06's gap passes into these energies. This capture is at the level (0/−1), 0.66 eV above the valence-band top and 3.83 eV below the conduction-band bottom. That isn't among the levels above, since the state at a charge of 0 misses being stable by 0.26 eV where it comes nearest. In that state the hole traps itself. 65% of its orbital is on one O. The O's bond to Ti, of 1.91 Å, lengthens by 0.17 Å, its bond to Al, of 1.91 Å, shortens by 0.02 Å, and its 2 bonds to Y, of 2.46 Å, lengthen by between 0.19 and 0.28 Å.", "With the Fermi level at the valence-band top, the formation energy is 1.89 eV at a charge of 0. By these runs that charge is never stable.", "O₂ is taken as no richer than at 1000 K and 1 bar, and all else is at 0 K. With the Fermi level near enough to the valence-band top, or less than 1.94 eV below the conduction-band bottom, its energy is below zero, so it would form until it had pushed the Fermi level back.", "With two or more holes, this defect may have a lower structure than the search found, since two O atoms can then bond, and not every pair was tried. So the values that this is likeliest to change aren't given, and the others are for the structures that were found."]}, "run_times": {"this_property": ["Our DFT code, r²SCAN single point (22 atoms, 50 k-points): 5 s on 4 vCPUs (AMD EPYC).", "Our DFT code, HSE06 single point with band energies (22 atoms, 3×3×3 k-mesh, bands at 2 k-points): 47 s on 16 vCPUs (AMD EPYC).", "Our DFT code, r²SCAN single point with band energies (22 atoms, 4×4×4 k-mesh, bands at 4 k-points): 7 s on 4 vCPUs (AMD EPYC).", "Our DFT code, r²SCAN DFPT Γ-point phonons, permittivity and Born charges with their ground state (22 atoms, 50 k-points, further k-points of its own for the field's response): 40 s on 16 vCPUs (AMD EPYC).", "pydefect, finite-size charge corrections, 22 runs: 2 to 3 s each on 4 vCPUs, summing to 51 s.", "Our DFT code, r²SCAN single point, 6 runs (88 atoms, 1 k-point): from 17 s to 4.6 min (charged cell) on 4 vCPUs (Intel Xeon), summing to 12 min.", "Our DFT code, r²SCAN single point with band energies (22 atoms, 4×4×4 k-mesh, bands at 14 k-points): 33 s on 4 vCPUs (Intel Xeon).", "Its runs, timed or not, include those on the perfect crystal, and any on an element, but not those behind its hull of competing phases."]}}